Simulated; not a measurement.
{"reaction": "Ta(iPr)Cl4 → TaHCl4 + propene", "what": "β-Hydride elimination from iPr in tetrachloro(isopropyl)tantalum, in the gas", "ligands": {"iPr": "isopropyl"}, "about": "Each species is calculated as one uncharged molecule in vacuum, in its lowest form found, whatever its form in a real solid, liquid or vapour. Molecules are chosen to fill series, and some have never been made.", "series": ["β-Hydride elimination from X in TaCl4X, in the gas"], "method": {"program": "The DFT code, in Gaussian basis sets, with all electrons and scalar relativity (X2C).", "structures": "Shapes, conformers and spins were searched with the learned potential OrbMol-v2. The lowest few of each spin were then relaxed in PBE0-D3(BJ), which also gave the harmonic vibrations. That used x2c-TZVPPall on C and H, and the energies' basis on other atoms.", "energies": "Single points on those structures, each with a search for lower electronic states, in x2c-TZVPPall (quadruple zeta from K on) with added diffuse functions, and with no counterpoise correction. Open shells are unrestricted, and so is a singlet where that lowers it. Each species has the spin that is lowest in ωB97M-V, which is the main method. ωB97M(2) is a double hybrid.", "CCSD(T)": "On restricted Hartree–Fock orbitals, in x2c-TZVPPall, plus MP2's change on going to x2c-QZVPPall with added diffuse functions. Hf to Hg instead have cc-pwCVTZ-PP and cc-pwCVQZ-PP, with core potentials. The valence is correlated, with any shells just under it, and the rest is frozen. It isn't extrapolated to a complete basis.", "thermal_terms": "An ideal gas at 1 bar, of rigid rotors with PBE0-D3(BJ)'s unscaled harmonic vibrations. The entropy of modes under about 100 cm⁻¹ is damped by Grimme's formula. Only one conformer counts, so entropies and free energies of floppy molecules are rough. All the methods share these terms, and the spin–orbit shift.", "charges_and_bond_orders": "Intrinsic charges and spin populations come from the DFT code's own form of intrinsic atomic orbitals, and bond orders are Wiberg–Mayer indices in similar orbitals.", "spin_orbit_coupling": "Its shift is that of self-consistent two-component PBE0, in a triple-zeta basis with spin–orbit core potentials on heavy atoms. A light degenerate radical has its first-order lowering instead, and a free F, Cl or Br atom has its hydride's shift plus that lowering (an atom's from the DFT code's built-in PBE atom)."}, "check_against_measurements": "This kind of step is unchecked, as the check had no such case. On 16 measured enthalpies of reductive elimination (of H2, CH4, SiH4 or a halogen, mostly from groups 13 and 14), ωB97M-V is off by a mean of 11 kJ/mol (3.7%), and passes the marks that were set beforehand.", "check_of_the_search": "Of 139 random reactions that were searched again, with 2.5 times the effort and other random starts, 0 of 263 species and 2 of 32 saddles came out over 4 kJ/mol lower. The largest fall in a barrier was 41 kJ/mol (13%). The reaction enthalpies moved by a mean of 0.1 kJ/mol (0.04%). That leaves out 1 whose repeat hadn't ended.", "products_less_reactants": {"enthalpy_at_298_K_kJ_per_mol": {"ωB97M-V": 107.3, "PBE0-D3(BJ)": 118.4, "r²SCAN-D4": 112.0, "ωB97M(2)": 114.0, "CCSD(T)": 108.9}, "agreement": "The 5 values agree on its sign. They span 11 kJ/mol, or 10% of ωB97M-V's.", "its_parts_kJ_per_mol": {"ωB97M-V electronic energy": 121.3, "spin–orbit shift": 0.2, "PBE0-D3(BJ) zero-point energy": -14.3, "heating to 298 K": 0.1}, "PBE0-D3(BJ)_entropy_at_298_K_J_per_mol_K": 166, "ωB97M-V_Gibbs_energy_at_1_bar_kJ_per_mol": {"298 K": 58, "500 K": 23, "700 K": -12}, "D3(BJ)_dispersion's_part_of_PBE0's_value_kJ_per_mol": 20.6}, "barrier": {"path": "One step, in the reactant's spin, in which a hydrogen moves from the ligand's β carbon to the centre, through a four-membered ring. No other mechanism was searched, and one may be faster.", "search": "It's the lowest found in 16 tries with the learned potential OrbMol-v2, refined in PBE0-D3(BJ). Only the potential's own saddle, which lies close by, was followed downhill to both sides.", "check_against_measurements": "This reaction counts as unchecked, as the check had too few cases like it. A check on 9 measured activation energies (of β-hydride elimination from alkyls of B, Al and Ga, and of the decay of SiH4, Si2H6 and GeH4) missed its marks, as only 5 gave a saddle in PBE0. With ωB97M-V added for such saddles, 9 of the same cases give one, and ωB97M-V is off by a mean of 10 kJ/mol (6.3%), and most on Si2H6, whose saddle lies under its products. Its changes between like molecules are 83% off, and too few are clear for a verdict.", "notes": ["In enthalpy the saddle lies below the separate products, so parting those takes more than this barrier."], "from_the_separate_reactants_to_the_saddle_without_tunnelling": {"enthalpy_at_298_K_kJ_per_mol": {"ωB97M-V": 96.3, "PBE0-D3(BJ)": 101.2, "r²SCAN-D4": 98.8, "ωB97M(2)": 96.8, "CCSD(T)": 97.6}, "agreement": "The 5 values agree on its sign. They span 5 kJ/mol, or 5% of ωB97M-V's.", "its_parts_kJ_per_mol": {"ωB97M-V electronic energy": 106.3, "spin–orbit shift": 0.7, "PBE0-D3(BJ) zero-point energy": -8.6, "heating to 298 K": -2.2}, "PBE0-D3(BJ)_entropy_at_298_K_J_per_mol_K": -14, "ωB97M-V_Gibbs_energy_at_1_bar_kJ_per_mol": {"298 K": 101, "500 K": 103, "700 K": 105}, "D3(BJ)_dispersion's_part_of_PBE0's_value_kJ_per_mol": -1.6}, "saddle_in_PBE0-D3(BJ)": {"imaginary_wavenumber_cm⁻¹": 344, "breaking": [{"bond": "C–H", "length_Å": 1.692, "order": 0.24}, {"bond": "Ta–C", "length_Å": 2.545, "order": 0.34}], "forming": [{"bond": "Ta–H", "length_Å": 1.77, "order": 0.58}], "moving_hydrogen's_intrinsic_charge_e": -0.09, "centre's_intrinsic_charge_e": 1.23, "atoms_Å": "Ta 0.000 0.000 0.000; C -3.197 -0.154 -1.246; C -1.961 -0.998 -1.278; C -1.002 -0.886 -2.255; H -4.020 -0.714 -1.698; H -3.067 0.770 -1.808; H -3.496 0.099 -0.229; H -1.995 -1.931 -0.724; H 0.417 -0.141 -1.714; H -1.081 -0.103 -3.001; H -0.371 -1.728 -2.508; Cl 1.818 0.887 1.048; Cl -0.704 2.053 -0.792; Cl -1.600 -0.306 1.642; Cl 0.889 -2.137 -0.001"}}, "rates": {"method": "Transition-state theory for this one path, with no tunnelling or recrossing. It's capped where the step or its reverse would outrun the collisions of hard spheres 5 Å across. It's the forward rate alone, in the high-pressure limit, so a small molecule at a reactor's pressure can be far slower, and a surface far faster. The rates aren't checked against measurements, and an error of 10 kJ/mol changes one 8-fold at 300 °C. The methods share their entropies, whose error can be tenfold too, and isn't in the spread.", "200 °C": {"log10_of_the_rate_per_s": {"ωB97M-V": 1.7, "PBE0-D3(BJ)": 1.1, "r²SCAN-D4": 1.4, "ωB97M(2)": 1.6, "CCSD(T)": 1.5}, "spread_across_methods_in_powers_of_ten": 0.5, "in_ωB97M-V": {"set_by": "the saddle", "ΔH_kJ_per_mol": 95, "log10_of_the_prefactor_of_exp(−ΔH/RT)_per_s": 12.2}}, "300 °C": {"log10_of_the_rate_per_s": {"ωB97M-V": 3.6, "PBE0-D3(BJ)": 3.2, "r²SCAN-D4": 3.4, "ωB97M(2)": 3.6, "CCSD(T)": 3.5}, "spread_across_methods_in_powers_of_ten": 0.4, "in_ωB97M-V": {"set_by": "the saddle", "ΔH_kJ_per_mol": 95, "log10_of_the_prefactor_of_exp(−ΔH/RT)_per_s": 12.3}}, "400 °C": {"log10_of_the_rate_per_s": {"ωB97M-V": 5.0, "PBE0-D3(BJ)": 4.6, "r²SCAN-D4": 4.8, "ωB97M(2)": 4.9, "CCSD(T)": 4.9}, "spread_across_methods_in_powers_of_ten": 0.4, "in_ωB97M-V": {"set_by": "the saddle", "ΔH_kJ_per_mol": 94, "log10_of_the_prefactor_of_exp(−ΔH/RT)_per_s": 12.3}}}, "species": [{"species": "Ta(iPr)Cl4", "name": "tetrachloro(isopropyl)tantalum", "formula": "C3H7Cl4Ta", "spin": "singlet", "starts_relaxed": {"by the learned potential": 24, "by DFT, until clearly higher": 1}, "in_PBE0-D3(BJ)": {"bonds_to_the_centre": [{"ligand": "iPr", "count": 1, "distances_Å": {"Ta–C": 2.143}, "bond_order": 0.89, "relaxed_force_constant_N_per_m": 184, "ligand's_intrinsic_charge_e": -0.16}, {"ligand": "Cl", "count": 1, "distances_Å": {"Ta–Cl": 2.311}, "bond_order": 0.95, "relaxed_force_constant_N_per_m": 222, "ligand's_intrinsic_charge_e": -0.31}, {"ligand": "Cl", "count": 1, "distances_Å": {"Ta–Cl": 2.292}, "bond_order": 1.01, "relaxed_force_constant_N_per_m": 232, "ligand's_intrinsic_charge_e": -0.29}, {"ligand": "Cl", "count": 1, "distances_Å": {"Ta–Cl": 2.321}, "bond_order": 0.93, "relaxed_force_constant_N_per_m": 215, "ligand's_intrinsic_charge_e": -0.33}, {"ligand": "Cl", "count": 1, "distances_Å": {"Ta–Cl": 2.268}, "bond_order": 1.07, "relaxed_force_constant_N_per_m": 257, "ligand's_intrinsic_charge_e": -0.25}], "angles_degrees": {"C–Ta–Cl": [88, 115, 119], "Cl–Ta–Cl": [89, 90, 92, 127, 175]}, "centre's_charge_e": {"intrinsic": 1.34, "Bader": 2.5}, "dipole_moment_D": 2.21, "highest_filled_level_eV": -8.13, "orbital_gap_eV": 4.99, "zero_point_energy_kJ_per_mol": 257.5, "entropy_at_298_K_J_per_mol_K": 479, "strongest_harmonic_infrared_bands_[cm⁻¹,km/mol]": [[361, 138], [391, 72], [409, 77], [1492, 22], [3031, 48]], "atoms_Å": "Ta 0.000 0.000 0.000; C -2.238 0.465 -1.854; C -1.181 -0.627 -1.674; C -0.471 -0.975 -2.973; H -2.961 0.149 -2.614; H -1.792 1.401 -2.197; H -2.802 0.667 -0.941; H -1.675 -1.530 -1.302; H -0.060 -0.086 -3.452; H -1.183 -1.436 -3.665; H 0.347 -1.682 -2.825; Cl 1.286 1.226 -1.478; Cl -0.571 1.940 1.079; Cl -1.465 -1.172 1.367; Cl 1.730 -1.376 0.509"}}, {"species": "TaHCl4", "name": "tetrachlorohydridotantalum", "formula": "HCl4Ta", "spin": "singlet", "starts_relaxed": {"by the learned potential": 16, "by DFT, until clearly higher": 3}, "in_PBE0-D3(BJ)": {"bonds_to_the_centre": [{"ligand": "H", "count": 1, "distances_Å": {"Ta–H": 1.722}, "bond_order": 0.84, "relaxed_force_constant_N_per_m": 228, "ligand's_intrinsic_charge_e": -0.16}, {"ligand": "Cl", "count": 2, "distances_Å": {"Ta–Cl": 2.29}, "bond_order": 1.01, "relaxed_force_constant_N_per_m": 252, "ligand's_intrinsic_charge_e": -0.28}, {"ligand": "Cl", "count": 2, "distances_Å": {"Ta–Cl": 2.26}, "bond_order": 1.07, "relaxed_force_constant_N_per_m": 268, "ligand's_intrinsic_charge_e": -0.25}], "angles_degrees": {"Cl–Ta–Cl": [96, 122, 157], "Cl–Ta–H": [78, 119]}, "centre's_charge_e": {"intrinsic": 1.21, "Bader": 2.47}, "dipole_moment_D": 0.45, "highest_filled_level_eV": -8.66, "orbital_gap_eV": 5.42, "zero_point_energy_kJ_per_mol": 33.9, "entropy_at_298_K_J_per_mol_K": 381, "strongest_harmonic_infrared_bands_[cm⁻¹,km/mol]": [[368, 20], [383, 256], [409, 11], [906, 17], [1986, 88]], "atoms_Å": "Ta 0.000 0.000 0.000; H 0.245 1.136 -1.271; Cl 2.252 -0.191 -0.365; Cl -2.119 0.804 -0.321; Cl -0.493 -2.144 -0.519; Cl 0.180 0.693 2.144"}}, {"species": "propene", "name": "propene", "formula": "C3H6", "smiles": "C=CC", "spin": "singlet"}], "run_times": ["search over shapes, conformers and spins, with the learned potential OrbMol-v2, 3 runs (6 to 15 atoms): 18 to 104 s each on 4 vCPUs (AMD EPYC).", "PBE0-D3(BJ) relaxations and vibrations, in the DFT code (15 atoms): 461 s on 8 vCPUs (AMD EPYC).", "single points in four functionals, with PBE0's charges and bond orders, in the DFT code, 2 runs (15 atoms): 196 to 221 s each on 8 vCPUs (AMD EPYC, Intel Xeon).", "PBE0-D3(BJ) relaxations and vibrations, in the DFT code, 2 runs (6 to 9 atoms): 12 to 422 s each on 4 vCPUs (AMD EPYC).", "single points in four functionals, with PBE0's charges and bond orders, in the DFT code, 2 runs (6 to 9 atoms): 27 to 115 s each on 4 vCPUs (AMD EPYC).", "PBE0 single points without and with spin–orbit coupling, in the DFT code, 2 runs (15 atoms): 21 to 28 s each on 8 vCPUs (AMD EPYC).", "CCSD(T) in a triple-zeta basis, and MP2 in a quadruple-zeta one, in the DFT code, 2 runs (15 atoms): 425 to 498 s each on 32 vCPUs (Intel Xeon).", "PBE0 single points without and with spin–orbit coupling, in the DFT code, 2 runs (6 to 9 atoms): 4 to 10 s each on 4 vCPUs (AMD EPYC).", "CCSD(T) in a triple-zeta basis, and MP2 in a quadruple-zeta one, in the DFT code (6 atoms): 32 s on 16 vCPUs (AMD EPYC).", "CCSD(T) in a triple-zeta basis, and MP2 in a quadruple-zeta one, in the DFT code (9 atoms): 7 s on 8 vCPUs (AMD EPYC).", "search for the saddle point, with the learned potential OrbMol-v2 (15 atoms): 127 s on 4 vCPUs (AMD EPYC).", "PBE0-D3(BJ) saddle search and vibrations, in the DFT code (15 atoms): 282 s on 8 vCPUs (AMD EPYC)."]}